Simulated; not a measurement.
{"formula": "Ca2AgAu2", "space_group": "Immm", "property": "orbital make-up of the electronic states", "method": {"name": "r²SCAN, with Löwdin's projections of the states", "program": "our DFT code", "known_error": "In our tests on 61 crystals, our DFT code and VASP agreed within 0.05 eV on a centre and 1 point on a share nine times in ten, but another choice of orbitals often changes a share by 10 to 60% of itself, and typically moves a centre by 0.1 eV, or by 0.3 for an early metal's d and 0.7 for a metal's p."}, "notes": ["Our DFT code projects the states on free atoms' orbitals, made orthogonal by Löwdin's method, and our own script averages over energy, so counts and shares are approximate.", "A shell's centre is the mean energy of the middle 80% of its filled states, over all its element's atoms, and its marks are the means around their 10% and 90% points. Its count includes its share of the bonds, so a formally empty shell has one too.", "Energies are from the Fermi level, and states are counted down to −12 eV. A shell may have gaps between its marks, so its centre is a mean and needn't be a level. Weight in a distant band can pull a mark far out, and the centre too.", "Densities of states are of both spins, and are converged to about 5%, except beside narrow peaks and in dips. Those at the Fermi level are averaged over about 0.1 eV, so beside a steep edge they take in its tail.", "The empty d shell of Ca is projected on for the shares, and not for the counts.", "The d shell of Ca is wide enough to take in part of the neighbours' states, so its weight at the Fermi level can be too high.", "These states are calculated without spin–orbit coupling, which would split Au 5d."], "caution": "Some of these results are doubtful; see the notes after them.", "values": {"filled_shells": {"Ag 4d": {"electrons_per_atom": 9.9, "centre_eV": -4.82, "lower_mark_eV": -5.8, "upper_mark_eV": -3.7}, "Au 5d": {"electrons_per_atom": 9.8, "centre_eV": -4.76, "lower_mark_eV": -5.7, "upper_mark_eV": -3.7}}, "states_at_the_fermi_level_per_eV_per_atom": 0.41, "mean_states_per_eV_per_atom_in_ranges_from_the_fermi_level": {"−1.5 to 0 eV": 0.33, "−0.3 to 0 eV": 0.42, "0 to 0.3 eV": 0.37, "0 to 1.5 eV": 0.52}, "shares_at_the_fermi_level_percent": {"Ca 3d": 42, "Au 5d": 4, "Ag 4d": 2, "the rest": 52}, "states_at_the_fermi_level_per_eV_per_atom_of_its_element": {"Ca 3d": 0.43, "Ag 4d": 0.034, "Au 5d": 0.046}}, "structure": {"cell": {"a": 4.258, "b": 6.577, "c": 8.382}, "sites": [["Ca", "4i", 0, 0, 0.2883], ["Ag", "2b", 0, 0.5, 0.5], ["Au", "4g", 0, 0.2871, 0]], "relaxed_in": "r²SCAN", "starting_structure": "a calculated one from the Open Quantum Materials Database"}, "ground_state": {"method": "r²SCAN", "program": "our DFT code", "energy_above_hull_meV_per_atom": 22, "magnetic_order": "none"}, "notes_on_the_results": {"notes": ["Within 1.5 eV of the Fermi level the density of states, per eV and atom and averaged over about 0.1 eV, is highest (0.78) at the upper end of that range. Within 1.5 eV of the Fermi level it is lowest (0.27) at the lower end of that range.", "The rest of the states lies in shells that aren't named, such as most elements' outer s, or in no orbital, as between the atoms. At the Fermi level it is so large that the named shells are a poor description. Most metals' empty p shells aren't projected on, so their neighbours' counts and shares take in part of that weight."]}, "run_times": {"this_property": ["Our DFT code, r²SCAN single point with density of states, 2 runs (5 atoms, 10×10×10 k-mesh, 18×18×18 k-mesh for the density of states): 25 to 27 s each on 16 vCPUs (AMD EPYC).", "Of these, the runs added for the analysis of the shells (methods run: r²SCAN) used 6.7 vCPU-minutes.", "Of these, the runs added for the analysis of the Fermi level (methods run: r²SCAN) used 7.2 vCPU-minutes.", "A calculation may also rest on runs that weren't added for it."]}}